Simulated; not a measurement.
{"formula": "C20H22Cl2N2O6PdS2", "space_group": "P-1", "property": "band gap", "method": {"name": "HSE06, without phonons or spin–orbit coupling, but for the values that name the coupling", "program": "dft", "known_error": ""}, "notes": ["If this gap lies between the filled and the empty d levels of Pd, excitations within that shell can absorb light far below it.", "HSE06's band edges were sought on its k-mesh, at points where the ground state's bands lie at or near their edges, and where its own levels pointed to a narrower gap. So a place that symmetry doesn't fix is usually taken from those bands, and is only rough.", "Coordinates of k are in the reciprocal axes of the conventional cell."], "values": {"band_gap_eV": 2.55, "gap_type": "indirect, but nearly direct", "valence_top_at": "zone-boundary point k = (0.5, 0, −0.5)", "conduction_bottom_at": "near k = (0.39, 0.32, −0.26)", "least_direct_gap_eV": 2.56, "least_direct_gap_at": "near k = (0.42, 0.33, −0.25)", "band_gap_with_spin_orbit_eV": 2.51}, "structure": {"cell": {"a": 7.11, "b": 7.35, "c": 11.273, "alpha": 96.18, "beta": 102.74, "gamma": 90.2}, "sites": [["N", "2i", 0.2575, 0.2835, 0.5258], ["H", "2i", 0.0258, 0.8857, 0.777], ["H", "2i", 0.0836, 0.5404, 0.3209], ["H", "2i", 0.1386, 0.3593, 0.7465], ["H", "2i", 0.1383, 0.5709, 0.6773], ["H", "2i", 0.1811, 0.8477, 0.2101], ["H", "2i", 0.1815, 0.9326, 0.533], ["H", "2i", 0.3342, 0.7354, 0.0208], ["H", "2i", 0.3515, 0.774, 0.8701], ["H", "2i", 0.3922, 0.5507, 0.9192], ["H", "2i", 0.4013, 0.631, 0.3247], ["H", "2i", 0.4035, 0.7153, 0.6468], ["Pd", "1a", 0, 0, 0], ["C", "2i", 0.048, 0.1824, 0.1641], ["C", "2i", 0.0655, 0.4867, 0.728], ["C", "2i", 0.254, 0.2222, 0.2125], ["C", "2i", 0.3111, 0.6753, 0.926], ["C", "2i", 0.3203, 0.8959, 0.2665], ["C", "2i", 0.3199, 0.9784, 0.59], ["C", "2i", 0.3776, 0.08, 0.2743], ["C", "2i", 0.3818, 0.1595, 0.5985], ["C", "2i", 0.4411, 0.7744, 0.3301], ["C", "2i", 0.4423, 0.8592, 0.6541], ["O", "2i", 0.0961, 0.2262, 0.4697], ["O", "2i", 0.3198, 0.4382, 0.5227], ["O", "2i", 0.3285, 0.3715, 0.2059], ["S", "2i", 0.0615, 0.6083, 0.8745], ["Cl", "2i", 0.2245, 0.158, 0.9251]], "relaxed_in": "r²SCAN+rVV10", "starting_structure": "a measured one from the Crystallography Open Database"}, "ground_state": {"method": "r²SCAN+rVV10", "program": "dft", "energy_above_hull_meV_per_atom": 374, "band_gap_eV": 1.39, "magnetic_order": "none"}, "notes_on_the_results": {"notes": ["The gap with spin–orbit coupling is HSE06's, less the 0.04 eV that the coupling takes from the gap in r²SCAN on this structure."]}, "run_times": {"this_property": ["HSE06 single point with band energies (55 atoms, 24 k-points, bands at 7 k-points): 45 s on 32 vCPUs (Intel Xeon).", "r²SCAN single point, 2 runs (55 atoms): 7 s (18 k-points) and 16 s (72 k-points) on 16 vCPUs (AMD EPYC).", "r²SCAN single point with band energies, 2 runs (55 atoms, 18 k-points): 10 s (bands at 45 k-points) and 23 s (bands at 82 k-points) on 16 vCPUs (AMD EPYC).", "r²SCAN+SOC single point with band energies (55 atoms, 18 k-points, with a search for the band edges over many further k-points): 49 s on 16 vCPUs (Intel Xeon).", "Together these used 52 vCPU-minutes.", "Of these, the runs added for a study of the band edges with spin–orbit coupling (methods run: r²SCAN, r²SCAN+SOC) used 28 vCPU-minutes.", "A calculation may also rest on runs that weren't added for it."]}}